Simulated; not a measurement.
{"material": "amorphous Hf₄₈Ti₂₂Al₁₅La₁₅ oxide", "family": "amorphous high-κ oxides", "design": {"base": "Hf", "second": "La", "second_percent": 15, "third": "Ti", "third_percent": 22, "fourth": "Al", "fourth_percent": 15, "nitrogen": 0}, "nominal_atomic_percent": {"Al": 5.26, "Hf": 16.84, "La": 5.26, "O": 64.91, "Ti": 7.72}, "method": "One cell of this glass, which learned potentials quenched from the melt and DFT then relaxed. One cell's values scatter about the glass's. Springs kept the hot anions from pairing. So fast a quench leaves more disorder than a real glass has, and the composition may really crystallise or unmix. VASP then calculated the cells in r²SCAN+rVV10 at one k-point, without spin. A cell counts as relaxed if no force is over 0.15 eV/Å. A learned potential proposes how the ions follow a strain or a field, and directions in which it slides are pinned. That can leave one cell's modulus a fifth too high. The moduli are Voigt's averages, an upper bound. Neighbours are counted within 1.32 times the cation's usual distance to its three nearest anions, and their means are over the cations. The mean bond length averages each kind of bond's median. The formation energy is from the elements' crystals and molecules, whose runs had their own cutoff and k-meshes, with no correction. The electrons' responses are plain r²SCAN's. The spectrum is of independent electrons on a finer mesh, with the empty bands raised by HSE06's shift. Tauc's line is fitted where α is 30,000 to 200,000 per cm, and no gap is given where it ends well below the cells' lowest transitions. The index is at 633 nm, from ε∞ in a finite field, with that spectrum's dispersion.", "check_against_measurements": {"summary": "Against measurements on dense films and bulk glasses of oxides and oxynitrides, this method's mean error, and its root-mean-square error in a change, were: density 1% low and 5% (45 cases); Young's modulus 18% low and 21% (29 cases); index 1% high and 3% (34 cases); dielectric constant κ 3% low and 37% (76 cases); Tauc gap 13% low and 23% (31 cases, and 1 with no value). Over amorphous materials of all sorts, they were 1% high and 2% for 50 bond lengths, and 1% high and 13% for 53 coordination numbers. No formation energy or thermal conductivity was compared.", "properties": {"density": {"bar": "met", "least_change_taken_as_resolved": "12%"}, "Young's modulus": {"bar": "missed, with an error in a change of 21% (23% among films), against a bar of 11% and 64% for predicting no change", "least_change_taken_as_resolved": "26%"}, "refractive index": {"bar": "missed, with an error in a change of 4.1% among films, against a bar of 3.5% and 19% for predicting no change", "least_change_taken_as_resolved": "7%"}, "dielectric constant κ": {"bar": "missed, with an error in a change of 37% (45% among films), against a bar of 15% and 90% for predicting no change", "least_change_taken_as_resolved": "57%"}, "Tauc gap": {"bar": "missed, with an error in a change of 23%, against a bar of 9% and 39% for predicting no change", "least_change_taken_as_resolved": "26%"}, "mean bond length": {"bar": "missed, with an error in a change of 2.7% among films, against a bar of 2% and 22% for predicting no change", "least_change_taken_as_resolved": "4%"}, "mean coordination number": {"bar": "missed, with an error in a change of 13% (15% among films), against a bar of 10% and 69% for predicting no change", "least_change_taken_as_resolved": "17%"}}}, "atoms_in_the_cell": {"Al": 5, "Hf": 17, "La": 5, "O": 65, "Ti": 8}, "density_g_per_cm3": 7.119, "youngs_modulus_gpa": 128.439, "mean_coordination": 6.057, "mean_bond_length_angstrom": 2.108, "formation_energy_ev_per_atom": -3.588, "static_dielectric_constant": 20.616, "refractive_index": 2.108, "tauc_gap_ev": 4.484, "bulk_modulus_gpa": 107.883, "shear_modulus_gpa": 49.34, "electronic_dielectric_constant": 4.292, "hse06_gap_between_levels_at_gamma_ev": 4.607, "failures": [], "structure_from_the_learned_potential": {"cubic_cell_side_angstrom": 10.746, "positions_angstrom": {"Al": [[2.455, 5.227, 9.841], [9.742, 3.289, 1.419], [7.259, 10.532, 8.862], [9.369, 1.786, 9.583], [2.695, 1.691, 4.997]], "Hf": [[3.616, 3.407, 7.506], [0.869, 10.186, 0.78], [0.471, 7.66, 9.256], [5.5, 2.028, 9.707], [1.561, 0.042, 7.802], [8.471, 6.302, 7.716], [6.763, 5.762, 4.707], [8.572, 9.748, 0.74], [2.06, 3.227, 2.351], [4.297, 0.083, 2.299], [3.988, 9.707, 9.846], [5.949, 7.699, 2.161], [0.126, 2.955, 7.288], [2.63, 7.433, 1.233], [9.538, 9.313, 6.81], [3.298, 5.917, 4.624], [1.627, 2.293, 10.151]], "La": [[10.364, 0.759, 4.16], [9.735, 6.376, 1.034], [5.105, 8.192, 6.895], [10.144, 4.621, 4.437], [7.499, 2.204, 6.5]], "O": [[8.983, 9.206, 4.813], [9.749, 2.601, 5.644], [6.652, 7.749, 4.355], [3.702, 6.118, 0.215], [5.07, 5.922, 5.646], [8.367, 4.418, 1.187], [6.561, 3.612, 4.62], [3.565, 4.36, 3.314], [8.239, 5.295, 5.953], [1.266, 1.55, 1.389], [9.572, 6.46, 9.398], [7.371, 0.406, 1.632], [2.687, 4.901, 6.354], [0.793, 8.925, 4.632], [1.314, 2.569, 4.218], [10.28, 2.98, 10.576], [7.549, 1.395, 9.668], [3.99, 4.988, 8.766], [5.581, 2.766, 7.818], [7.662, 9.23, 9.882], [0.81, 7.581, 2.323], [6.625, 5.957, 8.376], [2.927, 10.647, 4.802], [5.613, 9.537, 3.112], [9.099, 2.379, 2.747], [2.451, 3.819, 0.451], [9.067, 2.919, 8.158], [10.162, 9.873, 2.392], [10.289, 8.598, 0.19], [6.117, 5.696, 2.785], [5.513, 10.706, 8.834], [6.141, 10.027, 5.891], [1.238, 6.131, 4.773], [0.24, 4.278, 2.211], [3.124, 7.842, 5.595], [2.079, 0.26, 9.97], [2.084, 8.703, 10.504], [10.502, 7.42, 7.096], [7.94, 0.74, 4.389], [1.187, 6.251, 0.038], [4.114, 2.684, 5.477], [10.678, 4.908, 6.845], [1.624, 3.842, 8.695], [0.166, 9.49, 8.452], [9.334, 6.633, 3.512], [4.486, 8.712, 0.957], [4.807, 7.872, 9.169], [5.61, 1.204, 3.653], [8.323, 0.041, 7.493], [3.186, 9.657, 7.932], [7.846, 8.216, 1.857], [2.072, 1.898, 6.762], [5.838, 3.914, 10.418], [1.938, 6.573, 8.374], [0.176, 0.042, 6.299], [4.595, 0.65, 0.429], [3.552, 7.365, 3.114], [7.888, 8.064, 7.161], [3.52, 2.185, 9.177], [6.118, 3.052, 2.137], [2.451, 9.801, 2.292], [6.356, 6.408, 0.442], [0.299, 1.486, 8.694], [9.895, 0.41, 0.002], [3.423, 1.826, 3.016]], "Ti": [[7.013, 9.69, 4.47], [10.252, 8.239, 3.492], [2.524, 8.969, 4.226], [5.275, 6.111, 9.623], [4.984, 2.97, 3.825], [1.226, 6.153, 6.699], [6.566, 4.622, 1.175], [7.329, 1.663, 2.832]]}}, "structure_relaxed_by_dft": {"cubic_cell_side_angstrom": 10.724, "positions_angstrom": {"Al": [[2.456, 5.213, 9.813], [9.717, 3.283, 1.409], [7.236, 10.515, 8.849], [9.349, 1.768, 9.557], [2.679, 1.702, 4.983]], "Hf": [[3.617, 3.394, 7.477], [0.872, 10.152, 0.777], [0.487, 7.644, 9.237], [5.477, 2.028, 9.691], [1.563, 0.044, 7.768], [8.492, 6.261, 7.692], [6.757, 5.742, 4.7], [8.551, 9.722, 0.742], [2.053, 3.214, 2.336], [4.299, 0.074, 2.279], [3.978, 9.69, 9.815], [5.922, 7.679, 2.162], [0.129, 2.968, 7.289], [2.628, 7.418, 1.233], [9.524, 9.288, 6.803], [3.305, 5.903, 4.616], [1.626, 2.277, 10.132]], "La": [[10.341, 0.754, 4.147], [9.724, 6.352, 1.027], [5.11, 8.18, 6.884], [10.136, 4.578, 4.422], [7.478, 2.21, 6.486]], "O": [[8.965, 9.192, 4.8], [9.733, 2.594, 5.648], [6.625, 7.734, 4.372], [3.706, 6.112, 0.209], [5.063, 5.904, 5.644], [8.344, 4.406, 1.163], [6.537, 3.598, 4.598], [3.549, 4.354, 3.294], [8.218, 5.236, 5.946], [1.265, 1.533, 1.386], [9.57, 6.431, 9.379], [7.364, 0.417, 1.629], [2.676, 4.884, 6.337], [0.765, 8.892, 4.644], [1.3, 2.591, 4.21], [10.262, 2.96, 10.551], [7.525, 1.396, 9.661], [3.989, 4.971, 8.738], [5.574, 2.765, 7.8], [7.611, 9.207, 9.874], [0.815, 7.578, 2.333], [6.634, 5.955, 8.36], [2.86, 10.63, 4.82], [5.613, 9.519, 3.1], [9.08, 2.407, 2.764], [2.464, 3.809, 0.447], [9.049, 2.926, 8.155], [10.134, 9.853, 2.381], [10.263, 8.57, 0.184], [6.111, 5.682, 2.783], [5.496, 10.69, 8.802], [6.13, 10.021, 5.883], [1.245, 6.106, 4.753], [0.245, 4.278, 2.185], [3.111, 7.823, 5.569], [2.083, 0.251, 9.944], [2.078, 8.676, 10.472], [10.486, 7.409, 7.094], [7.915, 0.742, 4.379], [1.193, 6.239, 0.046], [4.102, 2.685, 5.461], [10.636, 4.921, 6.84], [1.615, 3.838, 8.688], [0.173, 9.474, 8.435], [9.289, 6.604, 3.525], [4.473, 8.725, 0.959], [4.794, 7.857, 9.147], [5.587, 1.2, 3.628], [8.321, 0.046, 7.497], [3.183, 9.626, 7.906], [7.837, 8.202, 1.884], [2.059, 1.909, 6.743], [5.805, 3.928, 10.386], [1.948, 6.544, 8.358], [0.172, 0.044, 6.276], [4.581, 0.674, 0.424], [3.585, 7.339, 3.095], [7.89, 8.027, 7.137], [3.51, 2.17, 9.145], [6.103, 3.049, 2.119], [2.445, 9.775, 2.287], [6.345, 6.411, 0.451], [0.303, 1.475, 8.672], [9.876, 0.399, 10.716], [3.398, 1.804, 3.025]], "Ti": [[7.003, 9.662, 4.461], [10.2, 8.217, 3.49], [2.491, 8.955, 4.217], [5.273, 6.092, 9.595], [4.96, 2.961, 3.796], [1.231, 6.146, 6.678], [6.543, 4.626, 1.162], [7.314, 1.673, 2.832]]}}, "run_times": ["melt and quench on the learned potential PET-MAD-S 1.6 (with VASP's single points, to correct its pressure), 6 runs (100 to 102 atoms): 7,456 to 8,386 s each on 4 vCPUs (AMD EPYC).", "r²SCAN+rVV10 relaxation in VASP, 6 runs (100 to 102 atoms): 402 to 1,890 s each on 16 vCPUs (AMD EPYC, Intel Xeon).", "r²SCAN response to a field in VASP, 4 runs (100 to 102 atoms): 2,448 to 4,290 s each on 16 vCPUs (AMD EPYC).", "r²SCAN+rVV10 force constants in VASP, 4 runs (100 to 102 atoms): 914 to 1,208 s each on 16 vCPUs (AMD EPYC).", "r²SCAN+rVV10 elastic constants in VASP, 6 runs (100 to 102 atoms): 1,167 to 3,709 s each on 16 vCPUs (AMD EPYC, Intel Xeon).", "HSE06 levels in VASP, 4 runs (100 to 102 atoms): 243 to 619 s each on 16 vCPUs (AMD EPYC).", "r²SCAN optical spectrum in VASP, 4 runs (100 to 102 atoms): 1,079 to 1,253 s each on 16 vCPUs (AMD EPYC).", "r²SCAN response to a field in VASP (again, by damped steps, as the Born charges had missed their sum rule) (100 atoms): 2,214 s on 16 vCPUs (AMD EPYC)."]}